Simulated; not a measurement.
{"formula": "CsRbMoSe4", "space_group": "P2_1/m", "property": "orbital make-up of the electronic states", "method": {"name": "r²SCAN+rVV10, with Löwdin's projections of the states", "program": "our DFT code", "known_error": "In our tests on 61 crystals, our DFT code and VASP agreed within 0.05 eV on a centre and 1 point on a share nine times in ten, but another choice of orbitals often changes a share by 10 to 60% of itself, and typically moves a centre by 0.1 eV, or by 0.3 for an early metal's d and 0.7 for a metal's p."}, "notes": ["Our DFT code projects the states on free atoms' orbitals, made orthogonal by Löwdin's method, and our own script averages over energy, so counts and shares are approximate.", "A shell's centre is the mean energy of the middle 80% of its filled states, over all its element's atoms, and its marks are the means around their 10% and 90% points. Its count includes its share of the bonds, so a formally empty shell has one too.", "Energies are from the valence-band top, and states are counted down to −17 eV. A shell may have gaps between its marks, so its centre is a mean and needn't be a level. Weight in a distant band can pull a mark far out, and the centre too.", "The shares of the highest filled and the lowest empty state are means over any states that are degenerate with them. Those within 0.3 eV can differ, since a flatter band nearby can outweigh that state.", "The rest of the states lies in shells that aren't named, such as most elements' outer s, or in no orbital, as between the atoms. Most metals' empty p shells aren't projected on, so their neighbours' counts and shares take in part of that weight.", "The empty d shell of Cs isn't projected on, so the other atoms' shares take in part of that weight.", "These states are calculated without spin–orbit coupling, which would split Cs 5p, Rb 4p and Se 4p.", "The remaining notes are on the crystal's structure and ground state.", "The gap in r²SCAN+rVV10 is typically 20 to 30% too narrow, by our tests."], "structure": {"cell": {"a": 6.867, "b": 7.275, "c": 10.155, "beta": 108.59}, "sites": [["Cs", "2e", 0.2588, 0.25, 0.3872], ["Rb", "2e", 0.6908, 0.25, 0.9848], ["Mo", "2e", 0.117, 0.25, 0.773], ["Se", "2e", 0.1979, 0.25, 0.0143], ["Se", "2e", 0.7646, 0.25, 0.6668], ["Se", "4f", 0.2578, 0.5062, 0.7044]], "relaxed_in": "r²SCAN+rVV10", "starting_structure": "a calculated one from the Alexandria database"}, "values": {"filled_shells": {"Cs 5p": {"electrons_per_atom": 6.0, "centre_eV": -7.78, "lower_mark_eV": -7.9, "upper_mark_eV": -7.7}, "Rb 4p": {"electrons_per_atom": 6.0, "centre_eV": -10.25, "lower_mark_eV": -10.3, "upper_mark_eV": -10.2}, "Mo 4d": {"electrons_per_atom": 5.0, "centre_eV": null, "lower_mark_eV": null, "upper_mark_eV": -2.3}, "Se 4p": {"electrons_per_atom": 4.6, "centre_eV": -1.76, "lower_mark_eV": -3.1, "upper_mark_eV": -0.4}}, "shares_within_0.3_eV_of_the_valence_band_top_percent": {"Se 4p": 98, "Mo 4d": 1, "the rest": 2}, "shares_within_0.3_eV_of_the_conduction_band_bottom_percent": {"Mo 4d": 52, "Se 4p": 40, "the rest": 7}, "shares_of_the_highest_filled_state_percent": {"Se 4p": 99, "the rest": 1}, "shares_of_the_lowest_empty_state_percent": {"Mo 4d": 55, "Se 4p": 37, "the rest": 9}}, "ground_state": {"method": "r²SCAN+rVV10", "program": "our DFT code", "energy_above_hull_meV_per_atom": 3, "magnetic_order": "none"}, "notes_on_the_results": {"notes": ["Part of Mo 4d lies far down, among the s bands, which pull its lower mark down to −6.4 eV, and can pull its centre too, which comes out at −2.81 eV, so neither is given as a value.", "The highest energy at which Cs 5p holds most of the states is −7.66 eV, and the next band begins 4.30 eV above that. The highest energy at which Rb 4p holds most of the states is −10.11 eV, and the next band begins 2.20 eV above that."]}, "run_times": {"this_property": ["Our DFT code, r²SCAN+rVV10 single point with density of states (14 atoms, 48 k-points, 432-point k-mesh for the density of states): 71 s on 16 vCPUs (Intel Xeon)."]}}